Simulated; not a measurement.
{"formula": "AgBi2IrO6", "space_group": "R3", "property": "orbital make-up of the electronic states", "method": {"name": "r²SCAN, with Löwdin's projections of the states", "program": "our DFT code", "known_error": "In our tests on 61 crystals, our DFT code and VASP agreed within 0.05 eV on a centre and 1 point on a share nine times in ten, but another choice of orbitals often changes a share by 10 to 60% of itself, and typically moves a centre by 0.1 eV, or by 0.3 for an early metal's d and 0.7 for a metal's p."}, "notes": ["Our DFT code projects the states on free atoms' orbitals, made orthogonal by Löwdin's method, and our own script averages over energy, so counts and shares are approximate.", "A shell's centre is the mean energy of the middle 80% of its filled states, over all its element's atoms, and its marks are the means around their 10% and 90% points. Its count includes its share of the bonds, so a formally empty shell has one too.", "What a shell has below the lowest energy that is counted, as in the 2s bands of N, O and F, is left out, so its count can be short.", "Energies are from the Fermi level, and states are counted down to −12 eV, or −17 for Bi 6s. A shell may have gaps between its marks, so its centre is a mean and needn't be a level. Weight in a distant band can pull a mark far out, and the centre too.", "Densities of states are of both spins, and are converged to about 5%, except beside narrow peaks and in dips. Those at the Fermi level are averaged over about 0.1 eV, so beside a steep edge they take in its tail.", "The rest of the states lies in shells that aren't named, such as most elements' outer s, or in no orbital, as between the atoms. Most metals' empty p shells aren't projected on, so their neighbours' counts and shares take in part of that weight.", "These states are calculated without spin–orbit coupling, which would split Bi 6p and Ir 5d.", "The remaining notes are on the crystal's structure and ground state.", "r²SCAN puts Cu's and Ag's filled d levels too high, so such a compound's gap is typically 0.8 to 1.5 eV too narrow, and can close."], "values": {"filled_shells": {"Ag 4d": {"electrons_per_atom": 9.8, "centre_eV": -2.81, "lower_mark_eV": -4.7, "upper_mark_eV": -1.5}, "Bi 6s": {"electrons_per_atom": 1.7, "centre_eV": -9.57, "lower_mark_eV": -11.4, "upper_mark_eV": -2.2}, "Bi 6p": {"electrons_per_atom": 1.3, "centre_eV": -5.16, "lower_mark_eV": -7.1, "upper_mark_eV": -1.6}, "Ir 5d": {"electrons_per_atom": 6.6, "centre_eV": -3.79, "lower_mark_eV": -7.0, "upper_mark_eV": -0.4}, "O 2p": {"electrons_per_atom": 4.9, "centre_eV": -4.34, "lower_mark_eV": -7.1, "upper_mark_eV": -1.6}}, "states_at_the_fermi_level_per_eV_per_atom": 0.15, "mean_states_per_eV_per_atom_in_ranges_from_the_fermi_level": {"−1.5 to 0 eV": 0.4, "−0.3 to 0 eV": 0.35, "0 to 0.3 eV": 0.45, "0 to 1.5 eV": 0.13}, "shares_at_the_fermi_level_percent": {"O 2p": 44, "Ir 5d": 40, "Bi 6s": 5, "Ag 4d": 4, "Bi 6p": 4, "the rest": 3}, "states_at_the_fermi_level_per_eV_per_atom_of_its_element": {"Ag 4d": 0.06, "Bi 6s": 0.033, "Bi 6p": 0.027, "Ir 5d": 0.59, "O 2p": 0.11}}, "structure": {"cell": {"a": 5.768, "c": 14.811}, "sites": [["Ag", "3a", 0, 0, 0], ["Bi", "3a", 0, 0, 0.2277], ["Bi", "3a", 0, 0, 0.7474], ["Ir", "3a", 0, 0, 0.5387], ["O", "9b", 0.0539, 0.3522, 0.1368], ["O", "9b", 0.0704, 0.6734, 0.2898]], "relaxed_in": "r²SCAN", "starting_structure": "a calculated one from the Alexandria database"}, "ground_state": {"method": "r²SCAN", "program": "our DFT code", "energy_above_hull_meV_per_atom": 74, "magnetic_order": "none"}, "notes_on_the_results": {"notes": ["Within 1.5 eV of the Fermi level the density of states, per eV and atom and averaged over about 0.1 eV, is highest (0.78) at −1.30 eV. It stays above half of that from −1.43 to −1.18 eV. Unaveraged, it is under 0.002, as in a gap or a very light band, from about +0.47 to +1.67 eV."]}, "run_times": {"this_property": ["Our DFT code, r²SCAN single point with density of states (10 atoms, 6×6×6 k-mesh, 14×14×14 k-mesh for the density of states): 34 s on 16 vCPUs (AMD EPYC)."]}}